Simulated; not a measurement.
{"formula": "Mg3Cr2O8", "space_group": "C222_1", "property": "effective masses", "method": {"name": "r²SCAN+U without spin–orbit coupling or phonons, as the bare bands' conductivity masses, averaged over each edge's carriers at 300 K", "program": "The DFT code and BoltzTraP2 26.3.1"}, "notes": ["A carrier's mass is the harmonic mean over directions.", "The distance to the next band is the least at one k-point, among the states within 0.1 eV of the edge.", "A density-of-states mass is that of one band with both spins which would hold as many carriers.", "The moments are held in their order, which a real crystal may have lost at 300 K. Another order, even of nearly the same energy, can halve or double a heavy mass.", "These masses can depend strongly on the U, and with the same U two codes differed by a quarter in one of our tests. Real carriers in such a crystal may hop as small polarons, which are left out.", "Coordinates of k are in the reciprocal axes of the conventional cell.", "The remaining notes are on the crystal's structure and ground state.", "The crystal's structure is within 0.1 Å of space group Cmce.", "r²SCAN+U can choose the wrong magnetic order, or give one to a crystal that really has none.", "With a U, an order of the d orbitals can distort a crystal far more than it really does."], "caution": "Some of these results are doubtful; see the notes after them.", "structure": {"cell": {"a": 6.042, "b": 11.382, "c": 8.222}, "sites": [["Mg", "4a", 0.2454, 0, 0], ["Mg", "4b", 0, 0.1376, 0.25], ["Mg", "4b", 0, 0.6334, 0.25], ["Cr", "8c", 0.2492, 0.3788, 0.1202], ["O", "8c", 0.0205, 0.3841, 0.0045], ["O", "8c", 0.0221, 0.1185, 0.5016], ["O", "8c", 0.2448, 0.2484, 0.7276], ["O", "8c", 0.2494, 0.0027, 0.2479]], "relaxed_in": "r²SCAN+U (U = 1 eV on Cr)", "starting_structure": "a guess, made by putting other elements into another crystal's structure, and relaxing or resizing it with learned potentials"}, "values": {"electron_mass_mₑ": 16, "electron_masses_by_direction_mₑ": {"along c": 9.4, "along a": 19, "along b": 42}, "electron_density_of_states_mass_mₑ": 11, "effective_density_of_conduction_states_at_300_K_per_cm3": 8.7e+20, "conduction_bottom_at": "zone-boundary point k = (0.5, 0.5, 0)", "distance_to_the_next_conduction_band_of_its_spin_eV": 0.0, "distance_to_the_conduction_bottom_of_the_other_spin_eV": 1.18, "hole_mass_mₑ": 15, "hole_masses_by_direction_mₑ": {"along c": 8.5, "along a": 21, "along b": 30}, "hole_density_of_states_mass_mₑ": 14, "effective_density_of_valence_states_at_300_K_per_cm3": 1.4e+21, "valence_top_at": "near k = (0.36, 0.96, 0.23)", "distance_to_the_next_valence_band_of_its_spin_eV": 0.0, "distance_to_the_valence_top_of_the_other_spin_eV": 1.94}, "ground_state": {"method": "r²SCAN+U", "program": "dft", "energy_above_hull_meV_per_atom": 85, "magnetic_order": "ferromagnetic"}, "notes_on_the_results": {"notes": ["HSE06 puts the valence top at zone-boundary point k = (0.5, 0.5, 0), so the holes' masses may differ from these.", "The gap of these bands, 0.44 eV, is well under HSE06's, 2.13, but HSE06 can overstate the gaps of such compounds, so either may be the nearer.", "The real crystal may be a metal, without these band edges.", "A check of the slopes at some points suggests that the interpolation makes the holes about 12% too heavy.", "The remaining notes are on the crystal's structure and ground state.", "The crystal's relaxation began in space group Cmce with 26 atoms in the primitive cell, and didn't keep that symmetry.", "In our tests on oxides of tetravalent or pentavalent Cr, so narrow a gap in r²SCAN with a U was typically a quarter of HSE06's. So it may be several times too narrow, though the only one that we could set against measurement was too wide."], "on_the_method": {"known_error": "We have no test on magnets or on bands as narrow as its electrons' and holes', whose masses depend strongly on the functional and the U, and whose real carriers often hop as small polarons."}}, "run_times": {"this_property": ["r²SCAN+U single point with band energies, 7 runs (26 atoms, 144 k-points, spin-polarised): from 25 s (bands at 2 k-points) to 2.6 min (bands at 320 k-points) on 16 vCPUs (AMD EPYC), summing to 9.0 min.", "BoltzTraP2, band interpolation and Boltzmann transport (26 atoms, 8 bands, 357 irreducible k-points): 32 s on 4 vCPUs (AMD EPYC).", "Together these used 2.4 vCPU-hours."]}}